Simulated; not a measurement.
{"material": "amorphous Ge₄₃Se₄₀Te₁₇", "nominal_atomic_percent": {"Ge": 43.0, "Se": 40.0, "Te": 17.0}, "how_its_cells_were_made": "A learned potential (a NEP) cooled 6 melts of about 100 atoms (starting temperature 1200 K) at 0.7 K/ps, under 0.3 GPa, and another, PET-MAD, annealed them. VASP, in r²SCAN+rVV10 without spin, then relaxed each glass's atoms and volume at 0 K. The melts were cooled under a load, which was chosen to bring six trial glasses near their measured densities. So fast a quench leaves more disorder than a real glass has, and the composition may really crystallise or unmix.", "cell": "Number 6 of 6. One cell's values scatter about the glass's.", "atoms_in_the_cell": {"Ge": 43, "Se": 40, "Te": 17}, "structure": {"method": "A learned potential's quench, last relaxed in r²SCAN+rVV10 by our DFT code.", "cubic_cell_side_angstrom": 14.249, "positions_angstrom": {"Ge": [[5.15, 9.39, 12.94], [12.49, 14.18, 12.99], [11.98, 8.62, 1.78], [6.98, 11.42, 10.17], [3.82, 4.0, 6.85], [9.62, 6.74, 4.24], [14.24, 1.59, 13.86], [4.92, 1.74, 13.11], [13.4, 6.23, 13.34], [10.83, 3.08, 12.26], [2.5, 13.78, 6.9], [7.15, 13.88, 4.69], [7.69, 8.68, 12.65], [1.61, 13.52, 2.97], [2.08, 7.86, 12.73], [1.63, 10.72, 11.04], [6.81, 13.09, 13.33], [13.01, 12.24, 1.81], [8.16, 5.5, 11.75], [0.58, 2.52, 4.43], [10.48, 3.62, 6.36], [8.95, 2.58, 3.21], [7.84, 2.72, 9.64], [5.07, 7.04, 4.62], [13.09, 8.35, 10.29], [6.29, 5.74, 1.6], [11.72, 11.57, 8.86], [9.61, 8.04, 9.57], [9.08, 11.44, 6.69], [2.49, 5.58, 2.97], [13.15, 5.26, 3.09], [0.62, 0.1, 10.07], [7.12, 0.24, 1.12], [8.55, 9.06, 4.24], [4.59, 11.27, 5.24], [2.57, 12.7, 12.91], [13.34, 5.06, 9.15], [0.07, 8.02, 6.94], [11.67, 1.9, 9.09], [3.81, 2.24, 9.86], [3.47, 8.21, 7.12], [9.44, 10.68, 2.42], [3.48, 1.08, 2.53]], "Se": [[11.95, 7.31, 4.06], [1.34, 5.69, 12.23], [11.5, 12.34, 14.25], [9.41, 1.93, 7.67], [9.94, 7.04, 11.91], [5.69, 13.23, 6.39], [8.61, 3.52, 12.97], [11.14, 10.32, 6.76], [10.54, 0.76, 11.8], [13.48, 14.18, 3.08], [4.39, 3.58, 11.77], [7.43, 9.76, 6.27], [7.07, 2.06, 4.57], [2.24, 3.54, 8.75], [7.53, 5.13, 9.51], [5.06, 4.81, 3.78], [6.01, 2.38, 0.88], [11.07, 2.57, 4.31], [11.89, 10.72, 3.31], [2.04, 12.22, 5.02], [12.73, 3.48, 7.21], [1.87, 7.0, 8.34], [2.99, 0.67, 13.99], [9.37, 0.82, 1.65], [6.33, 6.46, 12.86], [3.54, 8.81, 11.05], [4.79, 11.76, 13.81], [2.94, 8.16, 4.74], [9.18, 5.6, 6.32], [0.29, 9.46, 12.73], [13.71, 12.74, 11.41], [6.31, 0.45, 11.7], [11.06, 4.19, 10.14], [11.07, 9.83, 10.63], [12.3, 7.04, 8.06], [9.55, 8.46, 1.22], [6.15, 13.01, 2.7], [8.84, 12.47, 8.8], [7.24, 8.92, 10.13], [9.37, 13.05, 4.93]], "Te": [[14.14, 14.2, 7.6], [3.57, 8.24, 0.56], [3.24, 13.87, 10.32], [0.32, 6.92, 1.5], [8.7, 11.73, 12.33], [5.72, 6.85, 7.12], [3.91, 10.66, 7.8], [1.19, 11.43, 1.34], [0.8, 5.17, 5.11], [0.16, 2.35, 11.25], [1.73, 3.13, 1.95], [6.45, 8.34, 2.74], [12.45, 3.65, 14.25], [0.06, 10.24, 8.71], [5.67, 2.19, 8.03], [8.99, 5.09, 2.19], [3.02, 1.74, 5.33]]}}, "density": {"method": "The volume that VASP's r²SCAN+rVV10 gave after the learned potential's quench.", "known_error": "It was about 4% under the measured density in 32 chalcogenide glasses and films.", "g_per_cm3": 4.85}, "thermal_conductivity": {"method": "Calculated by the harmonic theory of Allen and Feldman, in r²SCAN+rVV10 without spin, by our plane-wave PAW DFT code. That relaxed the cell's atoms again at its volume, to 0.003 eV/Å, and found its force constants by perturbation theory, at 300 eV and Γ. They were interpolated to 4×4×4 wavevectors, with the long-ranged forces of the Born charges. A mode's diffusivity sums its couplings to the others by the heat flux, and we gave that sum's delta function a Gaussian's standard deviation of 0.38 meV, which is four spacings of the lower half of the modes. The modes have Bose–Einstein statistics, and the structure is frozen at every temperature. Anharmonicity, the long free paths of sound waves, any electrons' heat and a film's interfaces are left out.", "known_error": "It usually reads low, and it failed its check on changes. For about 35 chalcogenide glasses and films at room temperature, it gave a median of about 0.75 of the measured value, and 0.6 to 1.15 for eight in ten. Most bulk selenides read about 0.7, as did Ge₂Sb₂Te₅, the best-measured film, while one laboratory's films and two Te-rich glasses mostly read high. It followed the changes among bulk Ge–Ga–Se glasses, but among like tellurides it did worse than assuming none. Other temperatures are unchecked, and many such glasses soften or crystallise below 600 K.", "at_300_k_w_per_m_k": 0.169, "along_x_y_and_z_at_300_k_w_per_m_k": [0.175, 0.166, 0.166], "by_temperature_w_per_m_k": {"100 K": 0.154, "150 K": 0.163, "200 K": 0.167, "250 K": 0.168, "300 K": 0.169, "400 K": 0.17, "500 K": 0.171, "600 K": 0.171}}, "dielectric_response": {"method": "Perturbation theory in r²SCAN+rVV10 by our DFT code, on one shifted k-point, with the ions' part from the harmonic modes at Γ. One soft mode can dominate that part in a cell.", "known_error": "These weren't checked against measurements, and defect levels in a quenched cell's gap can inflate them. In 99 chalcogenide cells the electronic constant was a median 6% above that of a method in VASP, and the static one 9%. In this cell, the program warned that the k-points may be too few for this response.", "electronic_dielectric_constant": 11.4, "static_dielectric_constant": 21.1, "mean_born_charges_e": {"Ge": 2.3, "Se": -1.87, "Te": -1.42}}, "run_times": ["r²SCAN+rVV10 relaxation, perturbation theory with a field and Allen–Feldman sums in our DFT code (100 atoms): 993 s on 16 vCPUs (AMD EPYC)."]}